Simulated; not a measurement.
{"material": "ZrO2, as a (111) film at +2% biaxial strain", "series": ["Fluorite oxides, in a cell of 32 formula units, as a (111) film at +2% strain: the host changes", "ZrO2, in a cell of 32 formula units, as a film at +2% strain: the film's plane changes", "ZrO2, in a cell of 32 formula units, as a (111) film: the strain changes"], "method": "Plane-wave PAW DFT in our DFT code, with static nuclei, in a neutral periodic cell of 32 formula units, Zr32O64. Structures were searched with the learned potential PET-MAD, which also proposed the steps, and relaxed on r²SCAN+rVV10's forces at the k-point (¼, ¼, ¼). Values in r²SCAN, PBEsol and LDA are each relaxed again in that functional, on its own lattice, and HSE06's are single points on the r²SCAN+rVV10 structures. Energies, gaps and charges are taken on four k-points that include Γ, after a search for lower electronic states, which also tries spin in the main method, and in the others if the gap is narrow. A gap is between the last filled and the first empty level there, a defect's included. The smooth cutoff is centred at 570 eV, or 510 eV in HSE06. The film is a bulk cell with no surfaces, whose plane is held at this strain from the same composition's stress-free polar phase (positive is tensile). It can stretch and shear out of that plane. The polar phase's long axis is a, its polar and spacer layers alternate along b, and its polar axis is c. Space groups are those of the pure oxides. The starting state was tested for a plateau by relaxing its atoms further, towards 0.001 eV/Å, and then its cell if they moved, and any fall of over 0.5 meV per formula unit was kept. The reversed states and any minimum on a route weren't tested so. Coordinations are Hoppe's effective ones, with their weighted bond lengths. Uniform reversal is a climbing elastic band on which the rows of anions along c are held in step, as is the ions' net shift along a and b. The atoms are otherwise free. A barrier is its top over the starting state. That top wasn't tested for a second unstable direction, so a lower way may lie beside it. The polarisation is half the charge that a reversal moves along c, by Berry phases. Those phases, and the images' and the reversed state's energies, are at (¼, ¼, ¼). The steepest slope is the field along c at which the band's own path would run downhill throughout. Nothing is relaxed in a field, so it only estimates the intrinsic coercive field. Real films switch by nuclei and moving walls, at lower fields. The free path holds no atoms, and its barrier depends on the cell's size. It was searched with PET-MAD, on which its way between the saddles rests. The other methods have only the saddle that is highest in the main one.", "known_errors": ["The checks against measurements give mean differences, for r²SCAN+rVV10 unless another method is named. Our marks were set beforehand. A value's is in brackets, and changes between compositions or stresses have to be within 50% of their size, with 80% going the right way.", "The polarisation by the tetragonal route, against spontaneous ones inferred from Y-doped HfO2 films: 12% off on 3 values (mark 20%). This met our marks.", "That polarisation, against √3 times the remanent one of (111) HfO2 films with Ce, Y or Zr: 2.1 times as large on 5 values (mark 20%); the changes are 46% off; 2 of 2 go the right way. This missed our marks. A remanent value counts only the part of a film that is polar and switches.", "The steepest slope of a uniform reversal's energy against its polarisation, on the route where it's least, against the coercive fields along c of (111) HfO2 films with Ce, Y or Zr: 7.7 times as large on 5 values (mark 50%). This missed our marks. Films switch by nuclei and moving walls.", "Barriers have no measured values. Other dopants weren't checked, nor the effects of vacancies or strain.", "VASP's r²SCAN+rVV10 differs by 4% on 22 barriers (of 74 meV per formula unit on average).", "In undoped crystals, on 24 barriers (of 106 meV per formula unit on average), the differences from the RPA are 5% for r²SCAN+rVV10, 7% for r²SCAN, 5% for PBEsol, 9% for LDA and 12% for HSE06.", "The free path is searched twice, the second time harder, and the lower sound one is kept. ", "Our DFT code warns that the Berry phases' mesh is coarse, but 2×2×4 k-points changed 15 polarisations by 0.3% at most.", "Another quasi-random arrangement of the dopants changed 48 uniform barriers by 11% on average, and 37 meV per formula unit at most."], "starting_state": {"r²SCAN+rVV10": {"a_b_c_A": [5.321, 5.101, 5.115], "angles_deg": [91.5, 91.4, 91.3], "volume_per_cation_site_A3": 34.68, "by_element": {"Zr": {"coordination": 6.6, "bond_A": 2.155, "bader_charge_e": 2.69}, "O": {"coordination": 3.4, "bond_A": 2.154, "bader_charge_e": -1.35}}, "mean_anion_shifts_from_fluorite_A": {"tetragonal_along_a": 0.368, "polar_along_c": 0.263, "antipolar_along_c": 0.259}, "mean_stress_in_the_plane_GPa": 6.2}, "gap_eV": {"r²SCAN+rVV10": 4.38, "HSE06": 5.5}}, "uniform_reversal": {"by the tetragonal structure": {"motion": "The threefold oxygens go back through their fluorite sites, and the same layers end polar.", "barrier_meV_per_formula_unit": {"r²SCAN+rVV10": 29.3, "r²SCAN": 27.6, "PBEsol": 29.3, "LDA": 28.4, "HSE06": 27.6}, "polarisation_uC_per_cm2": {"r²SCAN+rVV10": 47.6, "r²SCAN": 45.0, "PBEsol": 48.6, "LDA": 51.2}, "steepest_slope_as_a_field_there_and_back_MV_per_cm": {"r²SCAN+rVV10": [8.3, 8.3], "r²SCAN": [7.9, 7.4], "PBEsol": [8.2, 8.2], "LDA": [8.5, 8.4]}, "reversed_state's_energy_meV_per_formula_unit": {"r²SCAN+rVV10": 0.0, "r²SCAN": 0.0, "PBEsol": 0.0, "LDA": 0.0}, "r²SCAN+rVV10": {"tetragonal_minimum": "yes", "polarisation_normal_to_the_film_uC_per_cm2": 27.2, "anions'_mean_travel_against_the_cations_A": 0.527, "effective_charge_of_an_anion_over_that_travel_e": -1.96, "images": {"charge_switched_uC_per_cm2": [0.0, 6.8, 13.3, 20.3, 27.0, 37.3, 47.5, 57.9, 68.3, 74.9, 81.9, 88.4, 95.3], "energy_meV_per_formula_unit": [0.0, 5.3, 16.6, 26.3, 29.2, 24.3, 19.8, 24.3, 29.2, 26.4, 16.6, 5.3, 0.0], "largest_force_left_eV_per_A": 0.04}}, "top": {"r²SCAN+rVV10": {"a_b_c_A": [5.278, 5.119, 5.113], "angles_deg": [91.3, 91.9, 91.6], "volume_per_cation_site_A3": 34.5, "by_element": {"Zr": {"coordination": 6.2, "bond_A": 2.138, "bader_charge_e": 2.69}, "O": {"coordination": 3.1, "bond_A": 2.139, "bader_charge_e": -1.35}}, "mean_anion_shifts_from_fluorite_A": {"tetragonal_along_a": 0.323, "polar_along_c": -0.108, "antipolar_along_c": -0.094}, "mean_stress_in_the_plane_GPa": 3.7}, "gap_eV": {"r²SCAN+rVV10": 4.62, "HSE06": 5.75}}}, "with the layers changing roles": {"motion": "The spacer layers turn polar as the polar ones turn into spacers. Halfway is the Pbcn structure, or the tetragonal one where the antipolar shift vanishes.", "barrier_meV_per_formula_unit": {"r²SCAN+rVV10": 78.1, "r²SCAN": 54.2, "PBEsol": 78.7, "HSE06": 42.2}, "HSE06_along_the_band": {"about": "The r²SCAN+rVV10 top is image 6, where the start is 0. HSE06 was run on each inner image whose r²SCAN+rVV10 energy over the start is positive and exceeds 80% of HSE06's at that top, and its highest counts as its top. Its own path wasn't relaxed.", "energy_by_image_meV_per_formula_unit": {"3": 33.2, "4": 40.8, "5": 42.2, "6": 41.7, "7": 42.2, "8": 40.6, "9": 32.8}}, "another_way": "In r²SCAN+rVV10 this band keeps an antipolar shift halfway, as the Pbcn structure does. A second band to the same state, begun by the tetragonal structure, has a barrier of 29.1 meV per formula unit. So this route's other values aren't for the lowest way to that state.", "polarisation_uC_per_cm2": {"r²SCAN+rVV10": 47.6, "r²SCAN": 45.0, "PBEsol": 48.6, "LDA": 51.2}, "steepest_slope_as_a_field_there_and_back_MV_per_cm": {"r²SCAN+rVV10": [13.1, 13.2], "r²SCAN": [11.4, 11.8], "PBEsol": [13.2, 13.3]}, "reversed_state's_energy_meV_per_formula_unit": {"r²SCAN+rVV10": 0.0, "r²SCAN": 0.0, "PBEsol": 0.0, "LDA": 0.0}, "no_field": "In LDA the band takes another way, or is too irregular for one.", "antipolar_shift_near_halfway_A": {"r²SCAN+rVV10": 0.26, "r²SCAN": 0.3, "PBEsol": 0.25, "LDA": 0.01}, "r²SCAN+rVV10": {"polarisation_normal_to_the_film_uC_per_cm2": 27.2, "anions'_mean_travel_against_the_cations_A": 0.527, "effective_charge_of_an_anion_over_that_travel_e": -1.96, "images": {"charge_switched_uC_per_cm2": [0.0, 8.3, 17.1, 25.5, 33.2, 40.4, 47.6, 55.0, 62.4, 70.1, 78.6, 87.2, 95.3], "energy_meV_per_formula_unit": [0.0, 8.7, 30.5, 53.4, 68.6, 76.1, 78.2, 75.9, 68.2, 52.6, 29.5, 8.1, 0.0], "largest_force_left_eV_per_A": 0.04}}, "top": {"r²SCAN+rVV10": {"a_b_c_A": [5.496, 5.067, 5.18], "angles_deg": [91.1, 88.7, 89.7], "volume_per_cation_site_A3": 36.05, "by_element": {"Zr": {"coordination": 5.7, "bond_A": 2.105, "bader_charge_e": 2.7}, "O": {"coordination": 2.9, "bond_A": 2.106, "bader_charge_e": -1.35}}, "mean_anion_shifts_from_fluorite_A": {"tetragonal_along_a": 0.449, "polar_along_c": 0.0, "antipolar_along_c": 0.255}, "mean_stress_in_the_plane_GPa": 3.3}, "gap_eV": {"r²SCAN+rVV10": 4.9, "HSE06": 6.03}}}, "across the cation planes": {"motion": "The threefold oxygens go on through a plane of cations, by the Pbcm structure. That moves charge the opposite way to the other two routes.", "barrier_meV_per_formula_unit": {"r²SCAN+rVV10": 149.7, "r²SCAN": 162.0, "PBEsol": 153.0, "LDA": 153.9, "HSE06": 182.6}, "polarisation_uC_per_cm2": {"r²SCAN+rVV10": 70.5, "r²SCAN": 72.5, "PBEsol": 70.2, "LDA": 69.4}, "steepest_slope_as_a_field_there_and_back_MV_per_cm": {"r²SCAN+rVV10": [14.5, 14.4], "r²SCAN": [15.1, 15.2], "PBEsol": [15.0, 15.0], "LDA": [15.6, 15.6]}, "reversed_state's_energy_meV_per_formula_unit": {"r²SCAN+rVV10": 0.0, "r²SCAN": 0.0, "PBEsol": 0.0, "LDA": 0.0}, "r²SCAN+rVV10": {"polarisation_normal_to_the_film_uC_per_cm2": 40.2, "anions'_mean_travel_against_the_cations_A": 0.752, "effective_charge_of_an_anion_over_that_travel_e": -2.03, "images": {"charge_switched_uC_per_cm2": [0.0, 9.2, 21.3, 36.4, 53.1, 70.6, 88.0, 104.8, 119.8, 131.9, 141.0], "energy_meV_per_formula_unit": [0.0, 9.3, 39.8, 86.6, 130.8, 149.0, 130.8, 86.7, 39.9, 9.4, 0.0], "largest_force_left_eV_per_A": 0.04}}, "top": {"r²SCAN+rVV10": {"a_b_c_A": [5.356, 5.043, 5.054], "angles_deg": [92.9, 91.6, 91.5], "volume_per_cation_site_A3": 34.05, "by_element": {"Zr": {"coordination": 6.0, "bond_A": 2.136, "bader_charge_e": 2.68}, "O": {"coordination": 3.0, "bond_A": 2.123, "bader_charge_e": -1.34}}, "mean_anion_shifts_from_fluorite_A": {"tetragonal_along_a": 0.359, "polar_along_c": 0.632, "antipolar_along_c": 0.632}, "mean_stress_in_the_plane_GPa": 7.9}, "gap_eV": {"r²SCAN+rVV10": 4.46, "HSE06": 5.43}}}}, "easiest_uniform_route": {"r²SCAN+rVV10": "with the layers changing roles or by the tetragonal structure (within 2 meV)", "note": "r²SCAN+rVV10 counts the second band with the layers changing roles. The other methods have only the first bands."}, "lowest_free_path_found": {"search": "PET-MAD relaxed 14 paths, towards 3 reversed states. The one that was kept, by its r²SCAN+rVV10 top, began as the route with the layers changing roles, taken as a moving front. It has 3 high summits in PET-MAD, of which r²SCAN+rVV10 refined 2. No path began from the second, lower band with the layers changing roles, which might have led to a lower one.", "barrier_meV_per_formula_unit": {"r²SCAN+rVV10": 26.0, "r²SCAN": 24.4, "PBEsol": 25.5, "LDA": 24.6, "HSE06": 24.2}, "r²SCAN+rVV10": {"barrier_eV_per_cell": 0.83, "barrier_over_the_lowest_uniform_one": 0.89, "rows_of_oxygen_at_the_top": {"under a fifth of the way": 0, "on their way": 8, "over four fifths of the way": 8}}, "top": {"r²SCAN+rVV10": {"a_b_c_A": [5.277, 5.113, 5.11], "angles_deg": [91.4, 91.9, 91.7], "volume_per_cation_site_A3": 34.42, "by_element": {"Zr": {"coordination": 6.2, "bond_A": 2.137, "bader_charge_e": 2.69}, "O": {"coordination": 3.1, "bond_A": 2.138, "bader_charge_e": -1.35}}, "mean_anion_shifts_from_fluorite_A": {"tetragonal_along_a": 0.323, "polar_along_c": -0.114, "antipolar_along_c": 0.088}, "mean_stress_in_the_plane_GPa": 2.9}, "gap_eV": {"r²SCAN+rVV10": 4.66, "HSE06": 5.8}}}, "changes": {"from": "ZrO2, as a (111) film at 0% biaxial strain", "the barrier to uniform reversal by the tetragonal structure, in meV per formula unit": {"r²SCAN+rVV10": -13.4, "r²SCAN": -13.6, "PBEsol": -12.7, "LDA": -11.4, "HSE06": -13.6, "methods_agree_on_the_sign": "yes"}, "the barrier to uniform reversal with the layers changing roles, in meV per formula unit": "Not compared, as the two cases' bands pass by different structures halfway.", "the barrier to uniform reversal across the cation planes, in meV per formula unit": {"r²SCAN+rVV10": 16.7, "r²SCAN": 16.6, "PBEsol": 14.7, "LDA": 16.7, "HSE06": 16.1, "methods_agree_on_the_sign": "yes"}, "the barrier on the lowest free path found, in meV per formula unit": {"r²SCAN+rVV10": -16.4, "r²SCAN": -16.6, "PBEsol": -16.2, "LDA": -14.8, "HSE06": -16.7, "methods_agree_on_the_sign": "yes"}, "the polarisation that reverses by the tetragonal structure, in μC/cm²": {"r²SCAN+rVV10": -6.1, "r²SCAN": -6.7, "PBEsol": -5.9, "LDA": -5.2, "methods_agree_on_the_sign": "yes"}, "the polarisation that reverses across the cation planes, in μC/cm²": {"r²SCAN+rVV10": 4.1, "r²SCAN": 4.7, "PBEsol": 4.0, "LDA": 3.3, "methods_agree_on_the_sign": "yes"}}, "r²SCAN+rVV10_structure_at_the_top_by_the_tetragonal_structure": {"cell_A": [[10.555, -0.089, -0.145], [-0.197, 10.235, -0.145], [-0.197, -0.089, 10.224]], "fractional_positions": {"Zr": "0.9931 0.0054 0.0279; 0.9931 0.0054 0.5279; 0.0084 0.2504 0.2759; 0.0084 0.2504 0.7759; 0.9931 0.5054 0.0279; 0.9931 0.5054 0.5279; 0.0084 0.7504 0.2759; 0.0084 0.7504 0.7759; 0.2550 0.9977 0.2700; 0.2550 0.9977 0.7700; 0.2436 0.2420 0.0230; 0.2436 0.2420 0.5230; 0.2550 0.4977 0.2700; 0.2550 0.4977 0.7700; 0.2436 0.7420 0.0230; 0.2436 0.7420 0.5230; 0.4931 0.0054 0.0279; 0.4931 0.0054 0.5279; 0.5084 0.2504 0.2759; 0.5084 0.2504 0.7759; 0.4931 0.5054 0.0279; 0.4931 0.5054 0.5279; 0.5084 0.7503 0.2759; 0.5084 0.7503 0.7759; 0.7550 0.9977 0.2700; 0.7550 0.9977 0.7700; 0.7436 0.2419 0.0231; 0.7436 0.2419 0.5231; 0.7550 0.4977 0.2700; 0.7550 0.4977 0.7700; 0.7436 0.7420 0.0231; 0.7436 0.7420 0.5231", "O": "0.1469 0.1188 0.1480; 0.0980 0.1172 0.3976; 0.1469 0.1188 0.6480; 0.0980 0.1172 0.8976; 0.0900 0.3646 0.1307; 0.1658 0.3598 0.3789; 0.0900 0.3646 0.6307; 0.1658 0.3598 0.8789; 0.1469 0.6188 0.1480; 0.0980 0.6172 0.3976; 0.1469 0.6188 0.6480; 0.0980 0.6172 0.8976; 0.0900 0.8646 0.1307; 0.1658 0.8598 0.3789; 0.0900 0.8646 0.6307; 0.1658 0.8598 0.8789; 0.3958 0.1318 0.1476; 0.3492 0.1292 0.3981; 0.3958 0.1318 0.6476; 0.3492 0.1293 0.8981; 0.3404 0.3866 0.1290; 0.4140 0.3865 0.3790; 0.3404 0.3866 0.6290; 0.4140 0.3865 0.8790; 0.3958 0.6318 0.1475; 0.3492 0.6293 0.3980; 0.3958 0.6318 0.6475; 0.3492 0.6293 0.8980; 0.3404 0.8867 0.1289; 0.4140 0.8865 0.3790; 0.3404 0.8867 0.6289; 0.4140 0.8865 0.8790; 0.6469 0.1188 0.1481; 0.5980 0.1172 0.3976; 0.6469 0.1188 0.6481; 0.5980 0.1172 0.8976; 0.5900 0.3646 0.1308; 0.6658 0.3598 0.3790; 0.5900 0.3646 0.6308; 0.6658 0.3598 0.8790; 0.6469 0.6188 0.1481; 0.5980 0.6172 0.3976; 0.6469 0.6188 0.6481; 0.5980 0.6172 0.8976; 0.5900 0.8646 0.1308; 0.6658 0.8598 0.3790; 0.5900 0.8646 0.6308; 0.6658 0.8598 0.8790; 0.8958 0.1318 0.1476; 0.8492 0.1292 0.3981; 0.8958 0.1318 0.6476; 0.8492 0.1292 0.8981; 0.8404 0.3866 0.1290; 0.9140 0.3865 0.3790; 0.8404 0.3866 0.6290; 0.9140 0.3865 0.8790; 0.8958 0.6318 0.1476; 0.8492 0.6292 0.3981; 0.8958 0.6318 0.6476; 0.8492 0.6292 0.8981; 0.8404 0.8866 0.1290; 0.9140 0.8865 0.3790; 0.8404 0.8866 0.6290; 0.9140 0.8865 0.8790"}}, "notes_on_the_results": {"doubts": ["In LDA the band with the layers changing roles settled on another way than in r²SCAN+rVV10, so its top (28.1 meV per formula unit) isn't counted as this route's barrier."]}, "run_times": ["tighter r²SCAN+rVV10 relaxations of the phases in our DFT code, 6 runs (96 atoms): 35 to 71 s each on 8 vCPUs (AMD EPYC, Intel Xeon).", "one route's r²SCAN+rVV10 relaxations and elastic bands in our DFT code, with starts and steps from PET-MAD, 3 runs (96 atoms): 551 to 1,150 s each on 4 vCPUs (AMD EPYC).", "a search for paths with PET-MAD, and its r²SCAN+rVV10 saddles in our DFT code (96 atoms): 985 s on 8 vCPUs (AMD EPYC).", "a search for paths with PET-MAD, and its r²SCAN+rVV10 saddles in our DFT code (96 atoms): 963 s on 16 vCPUs (AMD EPYC).", "r²SCAN+rVV10 single points in our DFT code, with a search for lower electronic states and Bader charges (96 atoms): 472 s on 16 vCPUs (AMD EPYC).", "the phases, bands and saddle relaxed again in r²SCAN, in our DFT code, with steps from PET-MAD (96 atoms): 1,352 s on 8 vCPUs (AMD EPYC).", "tighter r²SCAN relaxations of the phases in our DFT code (96 atoms): 182 s on 8 vCPUs (AMD EPYC).", "r²SCAN single points in our DFT code, with a search for lower electronic states (96 atoms): 206 s on 16 vCPUs (AMD EPYC).", "the phases, bands and saddle relaxed again in PBEsol, in our DFT code, with steps from PET-MAD (96 atoms): 544 s on 8 vCPUs (AMD EPYC).", "tighter PBEsol relaxations of the phases in our DFT code (96 atoms): 169 s on 8 vCPUs (AMD EPYC).", "PBEsol single points in our DFT code, with a search for lower electronic states (96 atoms): 57 s on 16 vCPUs (AMD EPYC).", "the phases, bands and saddle relaxed again in LDA, in our DFT code, with steps from PET-MAD (96 atoms): 1,016 s on 8 vCPUs (AMD EPYC).", "tighter LDA relaxations of the phases in our DFT code (96 atoms): 303 s on 8 vCPUs (Intel Xeon).", "LDA single points in our DFT code, with a search for lower electronic states (96 atoms): 60 s on 16 vCPUs (AMD EPYC).", "HSE06 single points in our DFT code, with a search for lower electronic states (96 atoms): 56 s on one H200.", "r²SCAN+rVV10 single points in our DFT code, with a search for lower electronic states and Berry phases (96 atoms): 607 s on 16 vCPUs (AMD EPYC).", "r²SCAN single points in our DFT code, with a search for lower electronic states and Berry phases (96 atoms): 524 s on 16 vCPUs (AMD EPYC).", "PBEsol single points in our DFT code, with a search for lower electronic states and Berry phases (96 atoms): 166 s on 16 vCPUs (AMD EPYC).", "LDA single points in our DFT code, with a search for lower electronic states and Berry phases (96 atoms): 150 s on 16 vCPUs (AMD EPYC).", "one route's r²SCAN+rVV10 relaxations and elastic bands in our DFT code, with starts and steps from PET-MAD (96 atoms): 1,270 s on 8 vCPUs (Intel Xeon).", "r²SCAN+rVV10 single points in our DFT code, with a search for lower electronic states (96 atoms): 74 s on 16 vCPUs (AMD EPYC).", "HSE06 single points in our DFT code, with a search for lower electronic states (96 atoms): 50 s on one H100."]}